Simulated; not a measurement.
{"formula": "CaCoSi4O10", "space_group": "Ccce", "property": "effective masses", "method": {"name": "r²SCAN+U without spin–orbit coupling or phonons, as the bare bands' conductivity masses, averaged over each edge's carriers at 300 K", "program": "The DFT code and BoltzTraP2 26.3.1"}, "notes": ["A carrier's mass is the harmonic mean over directions.", "The distance to the next band is the least at one k-point, among the states within 0.1 eV of the edge.", "A density-of-states mass is that of one band with both spins which would hold as many carriers.", "The moments are held in their order, which a real crystal may have lost at 300 K. Another order, even of nearly the same energy, can halve or double a heavy mass.", "Values are capped at 50 mₑ. A heavier mass is only rough, and the interpolation's noise can make it far too light.", "These masses can depend strongly on the U, and with the same U two codes differed by a quarter in one of our tests. Real carriers in such a crystal may hop as small polarons, which are left out.", "The remaining notes are on the crystal's structure and ground state.", "In our tests on oxides, the gap in r²SCAN with a U missed measured ones by 0.5 eV on average, and was about as often too wide as too narrow.", "r²SCAN+U can choose the wrong magnetic order, or give one to a crystal that really has none.", "With a U, an order of the d orbitals can distort a crystal far more than it really does."], "caution": "Some of these results are doubtful; see the notes after them.", "values": {"electron_mass_mₑ": 2.8, "electron_masses_by_direction_mₑ": {"along c": 2.2, "along a": 2.6, "along b": 4.3}, "electron_density_of_states_mass_mₑ": 1.4, "effective_density_of_conduction_states_at_300_K_per_cm3": 4.2e+19, "conduction_bottom_at": "Γ", "distance_to_the_next_conduction_band_of_its_spin_eV": 0.0, "distance_to_the_conduction_bottom_of_the_other_spin_eV": 0.79, "hole_mass_mₑ": 16, "hole_masses_by_direction_mₑ": {"along b": 11, "along a": 11, "along c": "over 50"}, "hole_density_of_states_mass_mₑ": 8.8, "effective_density_of_valence_states_at_300_K_per_cm3": 6.6e+20, "valence_top_at": "Γ", "distance_to_the_next_valence_band_of_its_spin_eV": 0.0, "distance_to_the_valence_top_of_the_other_spin_eV": 0.33}, "structure": {"origin_choice": 2, "cell": {"a": 10.416, "b": 10.444, "c": 15.131}, "sites": [["Ca", "8g", 0, 0.25, 0.0003], ["Co", "8h", 0.25, 0, 0.079], ["Si", "16i", 0.0396, 0.0371, 0.3529], ["Si", "16i", 0.2122, 0.2104, 0.8529], ["O", "8e", 0.294, 0.25, 0.25], ["O", "8f", 0, 0.0399, 0.25], ["O", "16i", 0.0744, 0.0728, 0.0818], ["O", "16i", 0.1024, 0.1024, 0.8742], ["O", "16i", 0.1475, 0.1474, 0.3725], ["O", "16i", 0.1783, 0.1762, 0.5809]], "relaxed_in": "r²SCAN+U (U = 2.3 eV on Co)", "starting_structure": "a calculated one from the Materials Project"}, "ground_state": {"method": "r²SCAN+U", "program": "dft", "energy_above_hull_meV_per_atom": 33, "magnetic_order": "ferromagnetic", "kind_of_order_is_decided_in_this_method": false}, "notes_on_the_results": {"notes": ["Holes, whose edge lies at Γ: 11.0 mₑ along b, 11.1 along a and 400 along c, with a harmonic mean of 16.4. Their density-of-states mass, that of one band with both spins which would hold as many carriers as all their valleys do, is 8.82 mₑ. At the edge's own wavevector, the next band of its spin lies 0.01 eV lower. Among the states within 0.1 eV of the edge, that vertical distance falls to zero. The other spin's edge lies about 0.33 eV lower.", "The remaining notes are on the crystal's structure and ground state.", "The crystal's structure is within 0.1 Å of space group P4/ncc.", "The crystal's relaxation began in space group P4/ncc with 64 atoms in the primitive cell, and didn't keep that symmetry.", "The magnetic order is undecided, since the lowest states are too close to rank with confidence.", "The gap depends on the order: in r²SCAN+U and on the same k-points, another state, with opposed spins and no net moment, has a gap that is 0.09 eV wider."], "on_the_method": {"known_error": "We have no test on magnets or on bands as narrow as its holes', whose masses depend strongly on the functional and the U, and whose real carriers often hop as small polarons."}}, "run_times": {"this_property": ["r²SCAN+U single point with band energies, 8 runs (64 atoms, 48 k-points, spin-polarised): from 69 s (bands at 4 k-points) to 7.9 min (bands at 160 k-points) on 16 vCPUs (Intel Xeon), summing to 31 min.", "BoltzTraP2, band interpolation and Boltzmann transport (64 atoms, 16 bands, 147 irreducible k-points): 7 s on 4 vCPUs (AMD EPYC).", "Together these used 8.4 vCPU-hours."]}}